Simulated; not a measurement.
{"formula": "Ag3Sc3TiSe8", "space_group": "R-3m", "property": "relaxed structure and formation energy", "method": {"name": "r²SCAN", "program": "dft", "known_error": "On compounds other than oxides and halides in our tests, it missed measured formation enthalpies by 0.06 eV per atom and volumes by 1.6% on average. Its competing phases and elements may have used any of our builds. Put on one zero, their energies agreed within 0.13 meV per atom in nine of ten, but about one magnetic run in fifty ended in another state."}, "notes": ["A learned potential took the relaxation's first steps, and DFT finished it. No distortion of lower symmetry was looked for, except any that an order of spins or orbitals brings, so the crystal may be unstable against one.", "The hull is built from a list of measured and predicted phases of these elements, in the same method. Most of those were relaxed by a learned potential and then loosely by DFT, which in a few left the potential's cell as it was.", "In our tests the cohesive energies of 22 transition metals missed by 0.4 eV per atom on average, and a compound carries its elements' errors in proportion.", "A label such as Se1 counts that element's sites, in the structure's order.", "Our list of phases has no other structure of this formula, so none was compared.", "r²SCAN puts Cu's and Ag's filled d levels too high, so such a compound's gap is typically 0.6 to 1.1 eV too narrow, and can close."], "caution": "Some of these results are doubtful; see the notes after them.", "structure": {"cell": {"a": 7.702, "c": 20.103}, "sites": [["Ag", "9d", 0.5, 0, 0.5], ["Sc", "9e", 0.5, 0, 0], ["Ti", "3a", 0, 0, 0], ["Se", "6c", 0, 0, 0.2562], ["Se", "18h", 0.1603, 0.8397, 0.074]], "relaxed_in": "r²SCAN", "before_relaxation": {"source": "a calculated one from the Alexandria database", "space_group": "R-3m", "cell": {"a": 7.718, "c": 20.315}, "sites": [["Ag", "9d", 0.5, 0, 0.5], ["Sc", "9e", 0.5, 0, 0], ["Ti", "3a", 0, 0, 0], ["Se", "6c", 0, 0, 0.2561], ["Se", "18h", 0.1602, 0.8398, 0.0738]]}}, "values": {"formation_energy_eV_per_atom": -1.236, "energy_above_hull_meV_per_atom": 48, "cohesive_energy_eV_per_atom": 4.28, "band_gap_eV": 0.55, "gap_is_direct": false, "least_direct_gap_eV": 0.61, "density_g_per_cm3": 5.49, "volume_Å3_per_atom": 22.95, "magnetic_order": "none", "dimensions_of_bonding": 3, "is_polar": false, "nearest_neighbours_Å": {"Ti–Se": 2.61, "Sc–Se": 2.71, "Ag–Se": 2.86}, "neighbours": {"Ag": "6 Se (2 at 2.86 and 4 at 2.87 Å) [AgSe₆ octahedron, angles 80 to 100°]", "Sc": "6 Se at 2.71 Å [ScSe₆ octahedron, angles 85 to 95°]", "Ti": "6 Se at 2.61 Å [TiSe₆ octahedron]", "Se1": "3 Sc at 2.71 Å and 3 Ag at 2.86 Å", "Se2": "1 Ti at 2.61 Å, 2 Sc at 2.71 Å and 2 Ag at 2.87 Å"}, "shortest_distances_of_other_pairs_Å": {"Ag–Ag": 3.85, "Sc–Sc": 3.85, "Sc–Ti": 3.85}, "lowest_mixture_of_other_formulas": [{"formula": "AgScSe2", "space_group": "P-3m1", "share_of_atoms": 0.8, "formation_energy_eV_per_atom": -1.281, "structure_is_from": "the Materials Project"}, {"formula": "TiSe2", "space_group": "P-3m1", "share_of_atoms": 0.2, "formation_energy_eV_per_atom": -1.297, "structure_is_from": "the Materials Project"}], "energy_above_that_mixture_meV_per_atom": 48}, "notes_on_the_results": {"notes": ["With a gap as narrow as this crystal's, r²SCAN can put the wrong valley lowest, as it does in Ge.", "Through its 6 Se, Ag shares edges with 4 Ag, 4 Sc and 2 Ti, and corners with 6 Sc. Through its 6 Se, Sc shares edges with 4 Ag, 4 Sc and 2 Ti, and corners with 6 Ag. Through its 6 Se, Ti shares edges with 6 Ag and 6 Sc.", "The formation energy is relative to fcc Ag, hcp Sc (ferromagnetic in r²SCAN, unlike the real metal; the moments lower that metal by about 40 meV per Sc atom), ω-Ti (lower in r²SCAN than its usual form) and trigonal Se.", "No moments survive from a start with parallel spins.", "The band gap is indirect, from the zone-boundary point k = (0, 0, 1.5) to Γ. The least direct gap lies at the zone-boundary point k = (0, 0, 1.5). Here k is in the reciprocal axes of the conventional cell."]}, "run_times": {"relaxation_and_ground_state": ["The learned potential PET-MAD, first guess at the structure, which DFT may not use (15 atoms): 10 s on 4 vCPUs (Intel Xeon).", "r²SCAN single point, 3 runs (15 atoms): from 14 s (3×3×3 k-mesh, spin-polarised) to 21 s (5×5×5 k-mesh) on 4 vCPUs (AMD EPYC), summing to 52 s.", "r²SCAN relaxation (15 atoms, 4×4×4 k-mesh, 4 steps): 10 s on 16 vCPUs (AMD EPYC).", "r²SCAN single point with band energies (15 atoms, 4×4×4 k-mesh, bands at 61 k-points): 13 s on 16 vCPUs (AMD EPYC).", "r²SCAN single point with band energies (15 atoms, 4×4×4 k-mesh, bands at 14 k-points): 21 s on 4 vCPUs (AMD EPYC).", "Together these used 12 vCPU-minutes."]}}